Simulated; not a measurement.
{"formula": "Pb2ZrTiO6", "space_group": "R3m", "property": "point defect", "of": {"defect": "Zr on Ti's site"}, "method": {"name": "HSE06 supercell at one k-point, with the atoms relaxed from where r²SCAN left them after a search in PBEsol, and corrected for its size, with r²SCAN's changes of energy in a larger supercell of 130 atoms", "program": "VASP 6.6.1, with our DFT code for the band gap and the permittivities, and pydefect 0.10.1 for the correction", "known_error": "This sort of defect wasn't checked systematically, but donors' levels deeper than 0.1 eV were 0.3 eV from measured ones on average, and anion vacancies' 0.5 eV; it binds localised holes less deeply than our study in r²SCAN, by up to 2 eV in the widest gaps; those tests had no larger supercell and no relaxation in the hybrid."}, "notes": ["Charges from +2 to −2 were calculated, in a supercell of 60 atoms whose images lie 10.0 Å apart. There, at one mean-value k-point, away from Γ, VASP relaxed 22 defect structures with PBEsol, and then, with r²SCAN, the best at each charge that the defect held. A relaxation stops, often at its first step in the second functional, once it is predicted to gain under 4 meV more in the first or 8 meV in the second, and that gain is counted. One that runs out of steps may have up to 50 meV left. The size correction (after Kumagai and Oba) uses a static permittivity of 30 to 171 by axis.", "Where Zr has a partly filled d or f shell, its levels are less sure, since its starting structures and spins are r²SCAN's, and a hybrid too can misplace such a shell.", "An electron that might trap itself beside it wasn't sought. Only the nearest neighbours are listed, so longer bonds may be left out.", "In such a compound of Pb and Ti, HSE06's gap may be too wide as well as too narrow, and the levels' depths err with it.", "The remaining notes are on the crystal's structure and ground state.", "In a wide-gap oxide of Ti, V, Nb, Ta, Mo or W, the gap in r²SCAN is typically 0 to 15% below the measured edge of absorption, by our tests."], "caution": "The crystal's structure or ground state is in some doubt; see the notes after the results.", "values": {"host_band_gap_eV": 3.9, "stable_charges": [0], "transition_levels": []}, "structure": {"cell": {"a": 5.735, "c": 14.245}, "sites": [["Pb", "3a", 0, 0, 0], ["Pb", "3a", 0, 0, 0.4975], ["Zr", "3a", 0, 0, 0.7296], ["Ti", "3a", 0, 0, 0.2297], ["O", "9b", 0.1667, 0.8333, 0.2936], ["O", "9b", 0.1768, 0.8232, 0.7987]], "relaxed_in": "r²SCAN", "starting_structure": "a calculated one from the Materials Project"}, "ground_state": {"method": "r²SCAN", "program": "our DFT code", "energy_above_hull_meV_per_atom": 31, "magnetic_order": "none"}, "notes_on_the_results": {"notes": ["VASP then relaxed the perfect cell and three of the defect's structures in HSE06, on the same lattice. The perfect cell's atoms moved by up to 0.03 Å, which gained 0.04 eV, and the defect's structures were given the same moves beforehand. The valence-band top is the perfect cell's highest level, moved by r²SCAN's step from its k-point to the true top. The gap of 3.90 eV is HSE06's by our DFT code on r²SCAN's structure, plus the 0.02 eV by which relaxing widened it at the cell's k-point. These values leave out spin–orbit coupling, which narrows the ground state's gap by 0.04 eV.", "With r²SCAN, VASP also relaxed the states that are stable or nearly so in a larger supercell, of 130 atoms whose images lie 12.8 Å apart, and corrected them likewise. That changed their energies by −0.05 eV at +1 and −0.07 eV at 0. HSE06 wasn't run in that cell, and its energies at those charges are given the same changes.", "The defect is neutral at every Fermi level, with no level found in the gap. No positive state was found to be stable in the gap (though the crossing (+1/0) lies only 0.03 eV inside the valence band). No negative state was found to be stable in the gap.", "Counting from the valence-band top, the study from r²SCAN's energies, in HSE06's gap of 3.88 eV on r²SCAN's structure, has (+1/0) at 0.21 eV. That study's energy at a charge of +1 isn't plain r²SCAN's, whose self-interaction tends to spread a carrier. The trapped hole's energy is taken from its orbital, as calculated in the same structure without that carrier.", "At a charge of 0, it has 6 O at 2.03 to 2.12 Å, where Ti had 6 O at 1.88 to 2.10 Å.", "At a charge of +2 it can rearrange, but the best such structure that was found misses being stable by 0.32 eV where it comes nearest: it has 6 O at 1.96 to 2.16 Å, where Ti had 6 O at 1.88 to 2.10 Å, and lies 0.3 Å off the site, and one O atom has moved 1.5 Å off its site.", "The defect's own relaxation in HSE06 gained 0.06 eV at +2, 0.04 eV at +1 and 0.09 eV at 0.", "The remaining notes are on the crystal's structure and ground state.", "Another structure of this formula, one from the Materials Project in space group P4mm, lies 10 meV per atom below the crystal."]}, "run_times": {"this_property": ["Our DFT code, r²SCAN single point (10 atoms, 4×4×4 k-mesh): 6 s on 4 vCPUs (AMD EPYC).", "Our DFT code, HSE06 single point with band energies (10 atoms, 50 k-points, bands at 3 k-points): 34 s on 16 vCPUs (AMD EPYC).", "Our DFT code, r²SCAN single point with band energies (10 atoms, 5×5×5 k-mesh, bands at 4 k-points): 7 s on 4 vCPUs (AMD EPYC).", "Our DFT code, r²SCAN DFPT Γ-point phonons, permittivity and Born charges with their ground state (10 atoms, 4×4×4 k-mesh, 4×4×4 k-mesh for the density and further k-points of its own for the field's response): 17 s on 16 vCPUs (AMD EPYC).", "Our DFT code, r²SCAN DFPT Γ-point phonons with their ground state (10 atoms, 320 k-points): 36 s on 16 vCPUs (AMD EPYC).", "pydefect, finite-size charge corrections, 29 runs: 2 to 6 s each on 4 vCPUs, summing to 82 s.", "Its runs, timed or not, include those on the perfect crystal, and the semilocal search for the defect's structures."]}}